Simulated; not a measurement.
{"formula": "La3Ni4Al4", "space_group": "I-43m", "property": "orbital make-up of the electronic states", "method": {"name": "r²SCAN, with Löwdin's projections of the states", "program": "our DFT code", "known_error": "In our tests on 61 crystals, our DFT code and VASP agreed within 0.05 eV on a centre and 1 point on a share nine times in ten, but another choice of orbitals often changes a share by 10 to 60% of itself, and typically moves a centre by 0.1 eV, or by 0.3 for an early metal's d and 0.7 for a metal's p."}, "notes": ["Our DFT code projects the states on free atoms' orbitals, made orthogonal by Löwdin's method, and our own script averages over energy, so counts and shares are approximate.", "A shell's centre is the mean energy of the middle 80% of its filled states, over all its element's atoms, and its marks are the means around their 10% and 90% points. Its count includes its share of the bonds, so a formally empty shell has one too.", "Energies are from the Fermi level, and states are counted down to −12 eV, or −17 for La 5d and Al 3p. A shell may have gaps between its marks, so its centre is a mean and needn't be a level. Weight in a distant band can pull a mark far out, and the centre too.", "Densities of states are of both spins, and are converged to about 5%, except beside narrow peaks and in dips. Those at the Fermi level are averaged over about 0.1 eV, so beside a steep edge they take in its tail.", "The rest of the states lies in shells that aren't named, such as most elements' outer s, or in no orbital, as between the atoms. Most metals' empty p shells aren't projected on, so their neighbours' counts and shares take in part of that weight.", "The d shell of La is wide enough to take in part of the neighbours' states, so its weight in the filled states and at the Fermi level can be too high.", "The f shell of La is empty in the free atom, so its count is mixed in from other states, and its weight in the filled states and at the Fermi level depends much on the projection."], "caution": "The crystal's structure or ground state is in some doubt; see the notes after the results.", "structure": {"cell": {"a": 7.507}, "sites": [["La", "6b", 0, 0.5, 0.5], ["Ni", "8c", 0.1205, 0.1205, 0.1205], ["Al", "8c", 0.3036, 0.3036, 0.3036]], "relaxed_in": "r²SCAN", "starting_structure": "a calculated one from the Alexandria database"}, "values": {"filled_shells": {"La 5d": {"electrons_per_atom": 2.4, "centre_eV": -2.28, "lower_mark_eV": -5.6, "upper_mark_eV": -0.3}, "La 4f": {"electrons_per_atom": 0.2, "centre_eV": -1.49, "lower_mark_eV": -3.7, "upper_mark_eV": -0.3}, "Ni 3d": {"electrons_per_atom": 8.8, "centre_eV": -2.14, "lower_mark_eV": -3.3, "upper_mark_eV": -1.2}, "Al 3p": {"electrons_per_atom": 2.2, "centre_eV": -2.31, "lower_mark_eV": -5.2, "upper_mark_eV": -0.5}}, "states_at_the_fermi_level_per_eV_per_atom": 0.53, "mean_states_per_eV_per_atom_in_ranges_from_the_fermi_level": {"−1.5 to 0 eV": 0.75, "−0.3 to 0 eV": 0.55, "0 to 0.3 eV": 0.65, "0 to 1.5 eV": 0.62}, "shares_at_the_fermi_level_percent": {"La 5d": 36, "Ni 3d": 32, "Al 3p": 23, "La 4f": 3, "the rest": 6}, "states_at_the_fermi_level_per_eV_per_atom_of_its_element": {"La 5d": 0.69, "La 4f": 0.059, "Ni 3d": 0.46, "Al 3p": 0.34}}, "ground_state": {"method": "r²SCAN", "program": "our DFT code", "energy_above_hull_meV_per_atom": 72, "magnetic_order": "ferromagnetic"}, "notes_on_the_results": {"notes": ["Within 1.5 eV of the Fermi level the density of states, per eV and atom and averaged over about 0.1 eV, is highest (1.41) at the lower end of that range. Within 1.5 eV of the Fermi level it is lowest (0.17) at +0.80 eV.", "The remaining notes are on the crystal's structure and ground state.", "DFT often gives a metal weak moments that the real one lacks, so this one's may not be real."]}, "run_times": {"this_property": ["Our DFT code, r²SCAN single point with density of states (11 atoms, 7×7×7 k-mesh, 13×13×13 k-mesh for the density of states, spin-polarised): 60 s on 16 vCPUs (Intel Xeon)."]}}